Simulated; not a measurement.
{"film": "amorphous In–Hf–Zn oxide (In:Hf:Zn = 3:1:2)", "defect": "an oxygen vacancy", "series": "Oxygen vacancies in amorphous In–Hf–Zn oxide (In:Hf:Zn = 3:1:2), from site to site", "method": "Plane-wave PAW DFT in our DFT code, at the one k-point (¼, ¼, ¼) and at the film's own fixed lattice. r²SCAN found the structures, with the middle of a smooth cutoff at 330 eV in the searches and then at 540 eV. HSE06, DD-PBE0 and HISS are single points at those structures, at 510 eV. DD-PBE0 has 1/ε∞ = 0.251 of exact exchange, by the film's calculated ε∞, and HISS is a double range-separated hybrid. An even number of electrons was relaxed without spin, and then tested for a lower magnetic state in r²SCAN, but in the hybrids only at saddles with a narrow gap. \"HSE06, relaxed\" is no single point, but has each structure converged again in HSE06. At each charge DFT relaxed starting structures about the site, and for a full shell that stayed there a learned potential proposed more. The lowest form at the site was taken, which needn't be the lowest in the cell. Where hops were searched, it then settled, step by step, into any lower minimum that it reaches with its electrons kept, either over less than 0.2 eV or, if that minimum is no hop away, by a way no higher than its lowest hop. Values are for the settled form unless they say otherwise. A vacancy lies at that O site of the perfect film which is left over when all O are matched to those by the least movement, so it can move while trapped electrons stay on some of the same metals. An ionised one often settles at another site, and its main level then includes that move. Annealing, which wasn't done, would let an ionised one find lower sites and the glass close up further about it, and so raise its levels. Where no other start held two electrons, some moved metals or an O by 1 to 3 Å to make room for them, and how fast such a form arises is unknown. A formation energy has the Fermi level at the conduction edge, counts O from ½O₂ and H from ½H₂ at rest, and has Kumagai and Oba's correction for a charge's images. A level (q/q′) is the Fermi level at which those charges tie. Levels are counted from the same method's conduction edge in the perfect cell, with its atoms at rest, so a negative one is in the gap and a positive one in the band. That edge is at Γ, from a 2×2×2 mesh. Electrons that spread over more than a quarter of the atoms are the band's, and give no value. Atoms' shares and charges, lengths and harmonic wavenumbers are r²SCAN's. A free energy adds the ideal gas and three modes for each atom that comes or goes, and no other change in the film's vibrations or edges. To see whether the glass itself had relaxed, each full shell's form was undone, with any missing O put back in the best of up to 25 holes. A form one hop away wasn't, and may include such a gain. It's the end of one of the lowest few hops, and others may end lower. A metal counts as bonded to O and to H within 2.65 and 2.45 Å for In, 2.75 and 2.45 Å for Hf and 2.5 and 2.25 Å for Zn. A bond to O is broken or made if it passes that by 0.15 Å on both sides. Coordinates are in Å from the O, the vacant site, the H or the middle of two H.", "film's_making": "The film is modelled by 6 cubic and periodic cells of 145 atoms, with no surface and no hydrogen of their own. They're fully oxidised (In at +3, Hf at +4, Zn at +2), so no cation dopes them, and they have no carriers. A learned potential cooled each from a melt, at 30 K/ps from 1,900 to 700 K, at no pressure. Its cations began mixed at random, and cells so small can't show whether they would separate. 1 more of this film's cells was dropped for beginning to crystallise. r²SCAN relaxed the cells to zero pressure, though a cube keeps a shear stress, mostly of 1 to 2 GPa, and aged them: it put a vacancy (neutral, and +2) or a proton at each O, or a hydride beside each metal atom, relaxed, undid that and relaxed again, and kept forms that were over 0.04 eV lower with no O–O or metal–metal bond. A wider search can still find lower ones. A sputtered or ALD film isn't made so, and its structure may differ.", "known_errors": "A random sample of defects was repeated, across some tens of amorphous oxides of In or Sn with various other cations. At the same structures, 34 r²SCAN levels differed in VASP by 0.03 eV, and 70 formation energies by 0.05 (root mean squares; 2 and 4% of the gap). From each method's conduction edge, 136 levels lay on average 0.53 eV higher in r²SCAN than in the RPA with G₀W₀'s edge, and 0.38 higher in HSE06 (20 and 14% of G₀W₀'s gap). DD-PBE0's and HISS's differed from the RPA's by 2 and 4% of it (root mean squares), though their gaps are 19 and 23% wider. None of those was a one-electron level, or that of a hydroxyl's own search. The following tests are of the same methods in amorphous In–Ga–Zn oxides, and not in this film. At 34 sites r²SCAN's search was repeated with twice the effort and another seed. Of their 60 forms, 49 kept their energy within 0.05 eV. Seven came out lower, by up to 0.4 eV (about 30% of r²SCAN's gap), and four higher, by up to 0.75. Forms in five compositions were relaxed again in cells eight times as large, in r²SCAN at the lower cutoff and with no new search. Some bare vacancies then gave their electrons to the band, and fell by 0.4 to 1.5 eV (30% of r²SCAN's gap or more), so the small cell can hold forms that a film wouldn't. They were all three neutral ones whose filled level lay within 0.3 eV of the conduction edge, three of 13 from there to 0.7, and seven of nine at +1 within 0.6, but none of 13 deeper forms. With electrons kept at the defect, 39 levels moved by 0.05 eV (root mean square; 4% of that gap), and 81 formation energies by 0.06, but 20 others, in which more than five atoms move over 0.5 Å, by 0.18 (15%). Where the ionised vacancy barely stays at its site, how far it settles depends on the search. ", "lab_check": "Nothing that this method gives for defects in this film has been checked against measurements. Against six measured amorphous oxides with Sn or Mg, HSE06's gaps were on average 31% too narrow, and HISS's and DD-PBE0's 12 and 15% off (root mean squares). What follows is of the same method in oxides of In, Ga and Zn alone. We found no measured thermodynamic level or formation energy of this defect in an amorphous film, so those and their trends with composition are unchecked. In crystalline ZnO, each method makes the vacancy deep, with no stable +1 charge, as is observed. Its filled level's depth there was 32% (1.0 eV) less than its absorption peak's energy in HSE06, which misses our bar of 0.8 eV, and 9 to 11% less in DD-PBE0 and HISS. With no bar set, 53 neutral vacancies' filled levels in amorphous InGaZnO₄ were compared with the mean optical depths of states in two sorts of transistor, which were put down to vacancies only by comparison with DFT. On average HSE06's were 17 and 31% too shallow, DD-PBE0's 36 and 13% too deep, and HISS's within 15%. HSE06's gap of amorphous InGaZnO₄ is 21% under measured ones, and DD-PBE0's and HISS's are 8 to 9% over.", "cell": {"atoms": "In30 Hf10 Zn20 O85", "side_Å": 12.27, "film's_density_g/cm³": 7.16}, "site": "cell 4, site 114 (In2Hf2), an O that was chosen at random, apart from its cell's others", "that_O_in_the_perfect_film": {"its_metals_(and_how_many_O_each_has)": "Hf at 2.06 Å (7 O), Hf at 2.13 Å (6 O), In at 2.25 Å (6 O), In at 2.40 Å (6 O)", "Bader_charge_e": -1.35, "electron's_potential_energy_over_the_mean_at_O_eV": 0.17, "atoms_within_3.5_Å_xyz": "O 0.00 0.00 0.00; Hf 1.64 0.74 -1.00; Hf -1.37 -0.63 -1.51; In 0.31 0.66 2.12; In 0.90 -2.03 0.91; O 0.58 -0.68 -2.36; O 1.38 2.09 0.94; O -0.57 -1.31 2.38; O 2.52 -1.15 -0.30; O -0.54 -2.81 -0.50; O -2.74 -1.07 0.00; O -1.83 1.26 1.99; O 2.06 -0.68 2.29; O -1.77 0.99 -2.56; O 1.13 2.56 -1.72"}, "cell's_gap_eV": {"r²SCAN": 1.33, "HSE06": 2.31, "DD-PBE0": 3.03, "HISS": 3.18, "HSE06, relaxed": 2.39}, "calculated_static_permittivity_in_the_correction": 17.2, "charges": [{"charge": "+2", "starting_structures": "28, of which 1 went to another place or bonding", "has_settled_at_another_O_site": {"its_metals_(and_how_many_O_each_has)": "Hf at 1.98 Å (6 O), Zn at 1.99 Å (5 O), Zn at 2.07 Å (4 O), In at 2.59 Å (7 O)", "Bader_charge_e": -1.32, "electron's_potential_energy_over_the_mean_at_O_eV": 0.37}, "from_the_chosen_site_Å": 3.92, "film's_change": {"furthest_move": "O by 2.57 Å", "move_over_0.5_Å": "10 O and 1 Zn", "bonds_broken": "3 In–O, 3 Hf–O and 6 Zn–O", "bonds_made": "5 In–O, 1 Hf–O and 7 Zn–O"}, "atoms_within_3.5_Å_xyz": "O 1.78 1.33 0.24; Hf 0.39 1.65 1.66; Zn -0.94 -2.17 -0.20; Zn 0.45 -0.18 -2.48; O -0.48 1.44 -2.06; In 2.42 -0.80 0.41; O 1.16 -0.58 2.28; O 1.08 -2.41 0.26; O -0.69 -1.75 -2.12; O 2.27 -0.39 -1.78; O -2.46 1.79 0.75; O -2.85 -1.31 -0.39; O -0.98 0.84 2.98; O -1.55 -2.70 1.57", "formation_energy_eV": {"r²SCAN": 3.53, "HSE06": 3.84, "DD-PBE0": 4.51, "HISS": 5.11, "HSE06, relaxed": 3.9}, "of_which_the_images'_correction_in_r²SCAN_eV": 0.38, "a_lower_form_one_hop_away": {"hop": "the vacancy moves", "barrier_in_r²SCAN_eV": 0.58, "formation_energy_eV": {"r²SCAN": 2.92, "HSE06": 3.09, "DD-PBE0": 3.75, "HISS": 4.11}}, "formation_energy_at_the_chosen_site,_before_it_settles_eV": {"r²SCAN": 3.61, "HSE06": 3.75, "DD-PBE0": 4.41, "HISS": 4.77, "HSE06, relaxed": 3.84}}, {"charge": "+1", "starting_structures": "5, of which 5 gave electrons to the conduction band", "no_form": "r²SCAN found none here, and the hybrids weren't tried."}, {"charge": "0", "starting_structures": "68, of which 40 gave electrons to the conduction band, 9 trapped their charge elsewhere in the film and 7 went to another place or bonding", "trapped_electrons": {"of_the_highest_filled_level": "In with 4 O has 17% (and gains 0.62 e), In with 4 O has 17% (and gains 0.55 e)", "closest_of_those_metals": "In–In at 2.67 Å, against 3.45 in the perfect film"}, "film's_change": {"furthest_move": "O by 1.42 Å", "move_over_0.5_Å": "5 O, 1 Zn, 2 In and 1 Hf", "bonds_broken": "5 In–O, 2 Hf–O and 1 Zn–O", "bonds_made": "4 In–O, 1 Hf–O and 2 Zn–O"}, "atoms_within_3.5_Å_xyz": "O -0.10 -0.01 -1.47; Hf 1.60 0.96 -1.01; O 1.05 1.93 0.80; O -0.54 -1.21 1.98; In 0.37 0.64 2.27; In 0.99 -2.10 0.84; O 2.38 -1.02 -0.33; Hf -2.00 -0.53 -1.89; O -1.81 1.30 1.95; O -2.74 -1.13 -0.06; O -0.43 -3.08 -0.46; O 2.09 -0.70 2.30; In -2.40 2.46 0.33; In -2.64 -0.80 2.12", "trapped_electrons'_Kohn–Sham_level_eV": {"r²SCAN": -1.12, "HSE06": -1.79, "DD-PBE0": -2.48, "HISS": -2.39, "HSE06, relaxed": -1.82}, "formation_energy_eV": {"r²SCAN": 4.05, "HSE06": 3.83, "DD-PBE0": 3.85, "HISS": 4.29, "HSE06, relaxed": 3.84}}], "level_(+2/0)_from_the_conduction_edge_eV": {"r²SCAN": 0.26, "HSE06": 0.0, "DD-PBE0": -0.33, "HISS": -0.41, "HSE06, relaxed": -0.03}, "that_level_with_the_lower_forms_one_hop_away_eV": {"r²SCAN": 0.56, "HSE06": 0.37, "DD-PBE0": 0.05, "HISS": 0.09}, "stable_charge_at_the_conduction_edge,_before_any_hop": {"r²SCAN": "+2", "HSE06": "0", "DD-PBE0": "0", "HISS": "0", "HSE06, relaxed": "0"}, "those_methods_agree_on_it": false, "levels_with_every_charge_at_the_chosen_site_eV": {"(+2/0)": {"r²SCAN": 0.22, "HSE06": 0.04, "DD-PBE0": -0.28, "HISS": -0.24, "HSE06, relaxed": 0.0}}, "notes": ["At charge +2, the film doesn't go back once the defect is undone, but in r²SCAN stays 0.25 eV over where it began.", "At charge 0, the first starts gave no form, so further ones moved metals or an O by 1 to 3 Å, and how fast this one arises is unknown.", "At charge 0, a start in which the vacancy went to another site lay 0.4 eV lower in the search.", "At charge 0, the film doesn't go back once the defect is undone, but in r²SCAN stays 0.06 eV over where it began.", "In HSE06, DD-PBE0 and HISS, the other charge is the stable one after that hop."], "note_on_the_runs": "A run of rough relaxations has up to four, with the time of all and the steps of the longest.", "run_times": ["rough r²SCAN relaxations of a search, in our DFT code, 68 runs (144 to 145 atoms): 78 to 2,746 s each on 4 vCPUs (AMD EPYC, Intel Xeon).", "relaxations with a learned potential, and not DFT, 2 runs (144 atoms): 6 to 7 s each on one shared H100.", "r²SCAN relaxation and single point, in our DFT code, 6 runs (144 to 145 atoms): 242 to 799 s each on 8 vCPUs (Intel Xeon).", "single points in HSE06, DD-PBE0, HISS, with the search for lower states, in our DFT code, 4 runs (144 to 145 atoms): 43 to 46 s each on one H100.", "HSE06 relaxation and single point, in our DFT code, 4 runs (144 to 145 atoms): 24 to 35 s each on one H100.", "the molecule O₂ in each method, in our DFT code (2 atoms): 559 s on 8 vCPUs (Intel Xeon).", "r²SCAN force constants by finite differences, in our DFT code (145 atoms): 210 s on 8 vCPUs (AMD EPYC).", "single points in r²SCAN, HSE06, DD-PBE0, HISS, with the search for lower states, in our DFT code (145 atoms): 110 s on one H100.", "single points in HSE06, with the search for lower states, in our DFT code (145 atoms): 35 s on one H100."]}